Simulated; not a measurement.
{"formula": "TaNb2Ir3", "space_group": "P4/mmm", "property": "relaxed structure and formation energy", "method": {"name": "r²SCAN", "program": "dft", "known_error": "On alloys and other crystals with few anions or none in our tests, it missed measured formation enthalpies by 0.05 eV per atom and volumes by 1.5% on average. Its competing phases and elements may have used any of our builds. Put on one zero, their energies agreed within 0.13 meV per atom in nine of ten, but about one magnetic run in fifty ended in another state."}, "notes": ["A learned potential took the relaxation's first steps, and DFT finished it. No distortion of lower symmetry was looked for, except any that an order of spins or orbitals brings, so the crystal may be unstable against one.", "The values with spin–orbit coupling rest on a further run, with no atom moved. All the others leave it out.", "The hull is built from a list of measured and predicted phases of these elements, in the same method. Most of those were relaxed by a learned potential and then loosely by DFT, which in a few left the potential's cell as it was.", "In our tests the cohesive energies of 22 transition metals missed by 0.4 eV per atom on average, and a compound carries its elements' errors in proportion.", "The states at the Fermi level are averaged over about 0.1 eV.", "A label such as Ir1 counts that element's sites, in the structure's order.", "The formation energy is relative to bcc Ta, bcc Nb and fcc Ir.", "Our list of phases has no other structure of this formula, so none was compared."], "structure": {"cell": {"a": 2.865, "c": 11.581}, "sites": [["Ta", "1a", 0, 0, 0], ["Nb", "2g", 0, 0, 0.3334], ["Ir", "1d", 0.5, 0.5, 0.5], ["Ir", "2h", 0.5, 0.5, 0.164]], "relaxed_in": "r²SCAN", "before_relaxation": {"source": "a calculated one from the Alexandria database", "space_group": "P4/mmm", "cell": {"a": 2.88, "c": 11.673}, "sites": [["Ta", "1a", 0, 0, 0], ["Nb", "2g", 0, 0, 0.3333], ["Ir", "1d", 0.5, 0.5, 0.5], ["Ir", "2h", 0.5, 0.5, 0.1638]]}}, "values": {"formation_energy_eV_per_atom": -0.61, "energy_above_hull_meV_per_atom": 14, "cohesive_energy_eV_per_atom": 7.64, "band_gap_eV": 0.0, "states_at_fermi_level_per_eV_per_atom": 0.73, "unenhanced_sommerfeld_coefficient_mJ_per_K2_per_mol_of_atoms": 1.73, "density_g_per_cm3": 16.48, "volume_Å3_per_atom": 15.84, "magnetic_order": "none", "formation_energy_with_spin_orbit_eV_per_atom": -0.609, "band_gap_with_spin_orbit_eV": 0.0, "states_at_fermi_level_with_spin_orbit_per_eV_per_atom": 0.74, "dimensions_of_bonding": 3, "is_polar": false, "nearest_neighbours_Å": {"Ta–Ir": 2.78, "Nb–Ir": 2.8}, "neighbours": {"Ta": "8 Ir at 2.78 Å and 4 Ta at 2.86 Å [cuboctahedron]", "Nb": "8 Ir (4 at 2.80 and 4 at 2.82 Å) and 4 Nb at 2.86 Å [cuboctahedron]", "Ir1": "8 Nb at 2.80 Å and 4 Ir at 2.86 Å [cuboctahedron]", "Ir2": "4 Ta at 2.78 Å, 4 Nb at 2.82 Å and 4 Ir at 2.86 Å [cuboctahedron]"}, "shortest_distances_of_other_pairs_Å": {"Ta–Nb": 3.86}, "lowest_mixture_of_other_formulas": [{"formula": "Nb3Ir", "space_group": "Pm-3n", "share_of_atoms": 0.444, "formation_energy_eV_per_atom": -0.487, "structure_is_from": "the Materials Project"}, {"formula": "TaIr2", "space_group": "I4_1/amd", "share_of_atoms": 0.333, "formation_energy_eV_per_atom": -0.723, "structure_is_from": "our own calculations"}, {"formula": "TaIr3", "space_group": "Pm-3m", "share_of_atoms": 0.222, "formation_energy_eV_per_atom": -0.751, "structure_is_from": "the Materials Project"}], "energy_above_that_mixture_meV_per_atom": 14}, "notes_on_the_results": {"notes": ["The relaxed crystal is itself among the listed phases, one from Alexandria.", "No lower state came from starting with parallel or opposed spins."]}, "run_times": {"relaxation_and_ground_state": ["The learned potential PET-MAD, first guess at the structure, which DFT may not use (6 atoms): 16 s on 4 vCPUs (AMD EPYC).", "r²SCAN single point, 12 runs: from 9 s (6 atoms, 98 k-points, spin-polarised) to 38 s (12 atoms, 200 k-points, spin-polarised, light settings) on 4 vCPUs (AMD EPYC), summing to 3.2 min.", "r²SCAN relaxation (6 atoms, 392 k-points, 5 steps): 19 s on 4 vCPUs (AMD EPYC).", "r²SCAN relaxation (6 atoms, 864 k-points, 4 steps): 9 s on 16 vCPUs (AMD EPYC).", "r²SCAN single point with band energies (6 atoms, 484 k-points, bands at 207 k-points): 24 s on 4 vCPUs (AMD EPYC).", "r²SCAN single point with density of states (6 atoms, 200 k-points, 1,600-point k-mesh for the density of states): 16 s on 4 vCPUs (AMD EPYC).", "r²SCAN+SOC single point with density of states (6 atoms, 200 k-points, 1,600-point k-mesh for the density of states): 15 s on 16 vCPUs (AMD EPYC).", "Together these used 24 vCPU-minutes."]}}